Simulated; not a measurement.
{"formula": "Cu2CdSnSe4", "space_group": "I-42m", "property": "point defect", "of": {"defect": "Cd on Cu's site"}, "method": {"name": "HSE06 supercell at one k-point, with the atoms held where r²SCAN left them after a search in PBEsol, and corrected for its size", "program": "VASP 6.6.1, with our DFT code for the band gap and the permittivities, and pydefect 0.10.1 for the correction", "known_error": "This sort of defect wasn't checked systematically, but donors' levels deeper than 0.1 eV were 0.3 eV from measured ones on average, and anion vacancies' 0.5 eV; those tests had no host whose gap r²SCAN closes."}, "notes": ["Charges from +1 to −1 were calculated, in a supercell of 48 atoms whose images lie 10.9 Å apart. There, at one mean-value k-point, away from Γ, VASP relaxed eight defect structures with PBEsol, and then, with r²SCAN, the best at each charge that the defect held. A relaxation stops, often at its first step in the second functional, once it is predicted to gain under 4 meV more in the first or 8 meV in the second, and that gain is counted. One that runs out of steps may have up to 50 meV left. The size correction (after Kumagai and Oba) uses a static permittivity of 17.0 to 19.5 by axis, from our DFT code's perturbation theory with r²SCAN. That functional gives this crystal next to no gap, so the permittivity is a rough one, from a coarse k-mesh that avoids the points of high symmetry.", "A shallow level's depth isn't the hybrid's own, since the model takes its mass and permittivity from the study in r²SCAN.", "The values leave out spin–orbit coupling.", "The remaining notes are on the crystal's structure and ground state.", "r²SCAN puts Cu's and Ag's filled d levels too high, so such a compound's gap is typically 0.6 to 1.1 eV too narrow, and can close."], "caution": "Some of these results are doubtful; see the notes after them.", "structure": {"cell": {"a": 5.853, "c": 11.467}, "sites": [["Cu", "4d", 0, 0.5, 0.25], ["Cd", "2a", 0, 0, 0], ["Sn", "2b", 0, 0, 0.5], ["Se", "8i", 0.2441, 0.2441, 0.3595]], "relaxed_in": "r²SCAN", "starting_structure": "a measured one from the Crystallography Open Database"}, "values": {"host_band_gap_eV": 0.61, "stable_charges": [1, 0], "further_charges_may_be_stable": true, "transition_levels": [{"charges": "+1/0", "above_valence_band_eV": 0.61, "below_conduction_band_eV": 0.0, "kind": "shallow donor"}]}, "ground_state": {"method": "r²SCAN", "program": "our DFT code", "energy_above_hull_meV_per_atom": 7, "magnetic_order": "none"}, "notes_on_the_results": {"notes": ["VASP then ran HSE06 on two of the defect's structures and on the perfect cell, with the atoms held. Those are the states that were stable in r²SCAN or might become so, and the hybrid hasn't tested any other charge. The valence-band top is the perfect cell's highest level, moved by r²SCAN's step from its k-point to the true top, and the gap of 0.6 eV is HSE06's by our DFT code.", "As the Fermi level rises through the gap, the defect's charge goes from +1 to 0. (+1/0) is shallow: no deeper state of its electron was found, and a hydrogen-like model with a calculated band mass of 0.078 free-electron masses binds it by under 0.01 eV. No negative state was found to be stable in the gap.", "Counting from the valence-band top, the study from r²SCAN's energies, in the same gap, has (+1/0) shallow, under 0.01 eV from the conduction-band bottom by a hydrogen-like model.", "At a charge of +1, it has 4 Se at 2.65 Å, where Cu had 4 Se at 2.42 Å.", "In HSE06 some of the charge is in a band at a charge of 0, so that state is left out.", "At a charge of −1 the extra electrons spread widely from each of the search's usual starting structures that settled in PBEsol, whose conduction band lies too low. So four distorted starting structures were relaxed again at a k-point where that band lies 0.21 eV higher. None gave a settled structure with those electrons localised in the gap. A DX centre isn't ruled out.", "These further numbers aren't settled. A state at a charge of 0 isn't counted, since some of the charge is in a band. If it is counted, then by HSE06's own states, at +1 and 0, (+1/0) lies 0.86 eV inside the conduction band. The energy of so spread an electron depends on the cell. At its one k-point, the perfect crystal's lowest empty level lies 1.06 eV above the conduction-band bottom, and the electron gains up to 0.11 eV by exchange with itself.", "With so narrow a gap in r²SCAN the bands are far from parabolic, so the band mass is rough, and so is a shallow level's depth. Only the nearest neighbours are listed, so longer bonds may be left out.", "In r²SCAN the crystal's bands meet or nearly do, so its step to the valence-band top is rough."]}, "run_times": {"this_property": ["Our DFT code, r²SCAN single point (8 atoms, 75 k-points): 9 s on 4 vCPUs (AMD EPYC).", "Our DFT code, HSE06 single point with band energies, 2 runs (8 atoms, 75 k-points): 44 s (bands at 2 k-points) and 60 s (bands at 3 k-points) on 16 vCPUs (AMD EPYC).", "Our DFT code, HSE06 single point (8 atoms, 75 k-points): 31 s on 16 vCPUs (AMD EPYC).", "Our DFT code, r²SCAN single point with band energies (8 atoms, 5×5×5 k-mesh, bands at 4 k-points): 32 s on 4 vCPUs (Intel Xeon).", "Our DFT code, r²SCAN DFPT permittivity and Born charges with their ground state (8 atoms, 75 k-points): 49 min on 4 vCPUs (Intel Xeon).", "Our DFT code, r²SCAN DFPT Γ-point phonons with their ground state (8 atoms, 75 k-points): 12 min on 16 vCPUs (AMD EPYC).", "pydefect, finite-size charge corrections, 8 runs: 2 to 3 s each on 4 vCPUs, summing to 20 s.", "Its runs, timed or not, include those on the perfect crystal, and the semilocal search for the defect's structures."]}}